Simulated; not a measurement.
{"formula": "In2O3", "space_group": "Ia-3", "property": "point defect", "of": {"defect": "Bi on In's site", "site": ["In", "24d", 0.2839, 0, 0.25]}, "method": {"name": "HSE06 supercell at one k-point, with the atoms relaxed from where r²SCAN left them after a search in PBEsol, and corrected for its size, with r²SCAN's changes of energy in a larger supercell of 160 atoms", "program": "VASP 6.6.1, with our DFT code for the band gap and the permittivities, and pydefect 0.10.1 for the correction", "known_error": "This sort of defect wasn't checked systematically, but donors' levels deeper than 0.1 eV were 0.3 eV from measured ones on average, and anion vacancies' 0.5 eV; those tests had no larger supercell and no relaxation in the hybrid. This method failed a later check on impurities of many sorts, though it would have passed without the cases in Ge. It missed 11 of 52 measured levels, and we allowed at most a fifth. With each missed one put at a band edge, it was off by 17% of the gap on average, and a guess of mid-gap by 24%. That leaves out 54 more, which it hadn't settled or hadn't been run for. Of the 33 in hosts other than Ge it missed 2, and was off by 9%, against that guess's 24%."}, "notes": ["Only the nearest neighbours are listed, so longer bonds may be left out. An element's sites are numbered in the order in which the structure lists them.", "The remaining notes are on the crystal's structure and ground state.", "The gap of an oxide of Zn, Cd, In or tetravalent Sn in r²SCAN is often half the real one."], "caution": "Some of these results are doubtful; see the notes after them.", "structure": {"cell": {"a": 10.158}, "sites": [["In", "8a", 0, 0, 0], ["In", "24d", 0.2839, 0, 0.25], ["O", "48e", 0.0954, 0.1402, 0.6321]], "relaxed_in": "r²SCAN", "starting_structure": "a measured one from the Crystallography Open Database"}, "values": {"host_band_gap_eV": 2.6, "stable_charges": [2, 1, 0], "further_charges_may_be_stable": true, "transition_levels": [{"charges": "+2/+1", "above_valence_band_eV": 1.52, "below_conduction_band_eV": 1.07}, {"charges": "+1/0", "above_valence_band_eV": 1.69, "below_conduction_band_eV": 0.91}], "capture_of_a_carrier": {"charge_before": 1, "captures": "hole", "zero_phonon_line_eV": 1.52, "relaxation_energy_eV": 0.93, "mean_phonon_energy_meV": 62, "huang_rhys_factor": 14.9, "classical_barrier_to_nonradiative_capture_eV": 0.1, "emission_peak_if_radiative_eV": null, "emission_width_at_300_K_eV": null}}, "ground_state": {"method": "r²SCAN", "program": "our DFT code", "energy_above_hull_meV_per_atom": 0, "magnetic_order": "none"}, "notes_on_the_results": {"notes": ["Charges from +2 to 0 were calculated, in a supercell of 80 atoms whose images lie 10.2 Å apart. There, at one mean-value k-point, away from Γ, VASP relaxed 22 defect structures with PBEsol, and then, with r²SCAN, the best at each charge that the defect held. A relaxation stops, often at its first step in the second functional, once it is predicted to gain under 4 meV more in the first or 8 meV in the second, and that gain is counted. One that runs out of steps may have up to 50 meV left. The size correction (after Kumagai and Oba) uses a static permittivity of 10.5. Each of two sites of In had its own search through the charges. The numbers here are for the site In2, on which the defect costs least in r²SCAN, to within 0.05 eV, at a charge of 0.", "VASP then relaxed the perfect cell and three of the defect's structures in HSE06, on the same lattice. The perfect cell's atoms hardly moved. The valence-band top is the perfect cell's highest level, moved by r²SCAN's step from its k-point to the true top, and the gap of 2.6 eV is HSE06's by our DFT code.", "With r²SCAN, VASP also relaxed the states that are stable or nearly so in a larger supercell, of 160 atoms whose images lie 14.4 Å apart, and corrected them likewise. That changed their energies by +0.02 eV at +2, +0.01 eV at +1 and 0.00 eV at 0. HSE06 wasn't run in that cell, and its energies at those charges are given the same changes.", "As the Fermi level rises through the gap, the defect's charge goes from +2 to +1, then 0. (+2/+1) lies 1.52 eV above the valence-band top and 1.07 eV below the conduction-band bottom. (+1/0) lies 1.69 eV above the valence-band top and 0.91 eV below the conduction-band bottom. No negative state was found to be stable in the gap.", "Counting from the valence-band top, the study from r²SCAN's energies, in the same gap, has (+2/+1) at 1.54 eV; (+1/0) at 1.82 eV.", "At a charge of +2, it has 6 O at 2.08 to 2.15 Å, where In had 6 O at 2.14 to 2.22 Å. At a charge of +1, with one unpaired electron and 89% of the atoms' spin on six O and one Bi, it has 6 O at 2.17 to 2.26 Å, where In had 6 O at 2.14 to 2.22 Å. At a charge of 0, it has 6 O at 2.25 to 2.36 Å, where In had 6 O at 2.14 to 2.22 Å.", "The defect's own relaxation in HSE06 gained 0.02 eV at +2, 0.01 eV at +1 and 0.01 eV at 0.", "At a charge of +1 the defect can capture a hole from the valence-band top, which frees 1.52 eV. The atoms then move, by 1.4 amu^½ Å in mass-weighted distance, and give 0.93 eV to phonons, so the emission peaks at 0.60 eV. Of that relaxation, 0.28 eV is the correction for the cell's size, mostly for the ions' polarisation beyond it. The motion and its forces are only those within the cell. By the forces that set off that motion, the phonons' mean energy is 62 meV, and so the Huang–Rhys factor is 15. That makes the band 0.57 eV wide at half its height in the cold, and 0.62 eV at 300 K. The two states' parabolas cross 0.10 eV up, which is the classical barrier to capture without light. Any error in HSE06's gap passes into these energies. Stiff modes rule the phonons' mean energy, so the Huang–Rhys factor is a lower bound. By these energies so much of what the capture frees goes to phonons that it would hardly give light, so its peak and width are only for information. In our one test, HSE06 put the emission of C in GaN 0.6 eV too low.", "Spin–orbit coupling is left out, and could move a level in the 6p shell of Bi by half an eV or more, though hardly one in its 6s shell. No run was made at a negative charge, since the search stops where PBEsol shows no level of the defect's own for more electrons, so such a state isn't ruled out.", "The levels on the other site are only for information, and are from r²SCAN's energies in the first supercell, counted from HSE06's valence-band top. On In1 it costs 0.04 eV more in mid-gap, and has (+2/+1) at 1.56 eV; (+1/0) at 1.75 eV.", "The charge +1 is stable by only 0.08 eV, which is within this method's error, so it may not be stable at all. HSE06 often makes so wide a gap too narrow, by a few tenths of an eV or, in the widest, by over 2 eV, so levels may lie further from one edge or both than is given, and one just inside the true gap may be missed.", "The functionals r²SCAN and HSE06 agree that this defect can turn positive (a donor level), and that it is stable at a charge of +2, +1 and 0. A level counts here however deep it is, and needn't dope the crystal. Further charges may be stable in each. Of the levels that can be compared, (+1/0) differs most: r²SCAN and HSE06 put it 70% and 65% of the way up their gaps, and differ by 5% of the gap. These results aren't independent: the hybrid starts from r²SCAN's structures and spins and tries no other charge, and r²SCAN takes HSE06's band edges. The defect wasn't calculated in DD-RSH-CAM.", "Across a series of dopants on In's site in this crystal, r²SCAN and HSE06 mostly agree on the trend of the levels that both give as values. Among 13 dopants, 40 pairs of those levels have the same charges and lie at least 5% of the gap apart in some functional, and both put 38 of these pairs in the same order. That leaves out any level that one of them doesn't settle, on which they may agree less. On whether a dopant can turn positive, negative, both or neither anywhere in the gap, they agree for 12 of the 14 whose stable charges both give. DD-RSH-CAM has too few of those levels to be compared."]}, "run_times": {"this_property": ["Our DFT code, r²SCAN single point (40 atoms, 3×3×3 k-mesh): 7 s on 4 vCPUs (AMD EPYC).", "Our DFT code, HSE06 single point with band energies (40 atoms, 3×3×3 k-mesh, bands at 4 k-points): 1.7 min on 32 vCPUs (AMD EPYC).", "Our DFT code, r²SCAN single point with band energies (40 atoms, 32 k-points, bands at 4 k-points): 18 s on 4 vCPUs (AMD EPYC).", "Our DFT code, r²SCAN DFPT Γ-point phonons, permittivity and Born charges with their ground state (40 atoms, 3×3×3 k-mesh, further k-points of its own for the field's response): 2.6 min on 16 vCPUs (AMD EPYC).", "pydefect, finite-size charge corrections, 20 runs: 2 s each on 4 vCPUs, summing to 40 s.", "Its runs, timed or not, include those on the perfect crystal, and the semilocal search for the defect's structures."]}}